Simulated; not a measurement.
{"formula": "Gd2Ni2In", "space_group": "Cmmm", "property": "surface energy and work function", "of": {"face": "(1 1 0)", "termination": "half a plane of In, with Ni at 0.75 Å beneath it as cut"}, "method": {"name": "r²SCAN on a slab", "program": "dft", "known_error": "In our r²SCAN tests on four faces of Fe and Ni, work functions were 0.25 to 1.0 eV too low, and Fe's mean surface energy matched measurement; other magnets' are untested."}, "notes": ["The slab was started in the crystal's magnetic order, and no other was tried at the face.", "The surface stress is rough: in our test on one face of a metal, it went from 0.8 to 1.9 N/m with the mesh and the thickness.", "The moments are sizes, for each element's outermost atoms, however deep those lie. Each is within a sphere whose radius is about 0.4 of its atom's shortest bond, so a change in that bond at the face changes the value by that alone.", "The cut leaves half of one plane on each side, and a face that ends in a whole plane can have very different values.", "The cut breaks 14.5 Gd–In (3.33 Å), 14.5 Gd–Ni (2.84 Å), 3.6 Ni–In (2.84 Å) and 3.6 Ni–Ni (2.42 Å) bonds per nm², for the two new faces together.", "The slab is bare and stoichiometric. A learned potential (PET-OMat, with Tb for Gd) chose its cut and starting positions, from which r²SCAN relaxed it. A reconstruction may have been missed, and no other thickness was tried.", "The remaining notes are on the crystal's structure and ground state.", "r²SCAN can choose the wrong magnetic order in a metal."], "caution": "The crystal's structure or ground state is in some doubt; see the notes after the results.", "values": {"surface_energy_J_per_m2": 1.49, "work_function_eV": 3.78, "tensile_surface_stress_averaged_over_directions_N_per_m": 0.9, "outer_atoms_move_out_from_slab_middle_A": {"In": -0.08}, "moment_within_spheres_of_topmost_atoms_μB": {"Gd": 7.08}, "their_moment_within_spheres_in_the_crystal_μB": {"Gd": 7.09}}, "structure": {"cell": {"a": 3.902, "b": 14.232, "c": 3.727}, "sites": [["Gd", "4i", 0, 0.1375, 0], ["Ni", "4j", 0, 0.3004, 0.5], ["In", "2c", 0.5, 0, 0.5]], "relaxed_in": "r²SCAN", "starting_structure": "a calculated one from the Materials Project", "slab": {"atoms": 60, "thickness_A": 11.3, "surface_cell": {"a": 7.45, "b": 14.76, "gamma": 90.0}}}, "ground_state": {"method": "r²SCAN", "program": "dft", "energy_above_hull_meV_per_atom": 0, "magnetic_order": "antiferromagnetic"}, "notes_on_the_results": {"notes": ["Another cut of this face gives 1.4 J/m².", "The remaining notes are on the crystal's structure and ground state.", "Learned potentials relaxed some other structures of this formula and put them higher, and DFT didn't calculate them, so one may still be lower."]}, "run_times": {"this_property": ["The learned potential PET-OMat, first guess at the structure, which DFT may not use (10 atoms): 10 s on 4 vCPUs (AMD EPYC).", "The learned potential PET-OMat, screening and relaxations of candidate slabs, 3 runs (at most 96 atoms): from 38 s (1 face) to 1.7 min (12 faces) on 16 vCPUs, summing to 3.2 min.", "r²SCAN relaxation in a fixed cell (20 atoms, 50 k-points, spin-polarised, cell with vacuum, 5 steps): 6.4 min on 4 vCPUs (Intel Xeon 6975P-C).", "r²SCAN relaxation in a fixed cell, 5 runs (spin-polarised, cell with vacuum, 5 steps): from 68 s (40 atoms, 30 k-points) to 11 min (60 atoms, 15 k-points) on 16 vCPUs, summing to 24 min.", "r²SCAN single point, 9 runs (spin-polarised): from 72 s (20 atoms, 112 k-points, cell with vacuum) to 11 min (60 atoms, 32 k-points, cell with vacuum) on 16 vCPUs, summing to 36 min.", "r²SCAN single point, 2 runs (spin-polarised): 9 s (40 atoms, 56 k-points, cell with vacuum) and 11 s (20 atoms, 560 k-points) on one H100 GPU.", "Together these used 17 vCPU-hours and 20 s of an H100.", "These runs were for 6 cuts of its faces together."]}}